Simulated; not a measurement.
{"formula": "CaBiMnO5", "space_group": "P2_1/c", "property": "effective masses", "method": {"name": "r²SCAN+U without spin–orbit coupling or phonons, as the bare bands' conductivity masses, averaged over each edge's carriers at 300 K", "program": "The DFT code and BoltzTraP2 26.3.1"}, "notes": ["A carrier's mass is the harmonic mean over directions.", "The distance to the next band is the least at one k-point, among the states within 0.1 eV of the edge.", "A density-of-states mass is that of one band with both spins which would hold as many carriers.", "Spin–orbit coupling on its heavy atoms can change the masses markedly.", "The moments are held in their order, which a real crystal may have lost at 300 K. Another order, even of nearly the same energy, can halve or double a heavy mass.", "These masses can depend strongly on the U, and with the same U two codes differed by a quarter in one of our tests. Real carriers in such a crystal may hop as small polarons, which are left out.", "Coordinates of k are in the reciprocal axes of the conventional cell.", "The remaining notes are on the crystal's structure and ground state.", "In our tests on oxides, the gap in r²SCAN with a U missed measured ones by 0.5 eV on average, and was about as often too wide as too narrow.", "r²SCAN+U can choose the wrong magnetic order, or give one to a crystal that really has none."], "caution": "Some of these results are doubtful; see the notes after them.", "structure": {"cell": {"a": 5.676, "b": 11.724, "c": 8.02, "beta": 109.59}, "sites": [["Ca", "4e", 0.0498, 0.0921, 0.1915], ["Bi", "4e", 0.461, 0.0956, 0.8306], ["Mn", "4e", 0.3275, 0.6453, 0.0208], ["O", "4e", 0.193, 0.7245, 0.5064], ["O", "4e", 0.2588, 0.5632, 0.1742], ["O", "4e", 0.272, 0.0222, 0.0133], ["O", "4e", 0.2478, 0.5779, 0.8236], ["O", "4e", 0.3681, 0.1782, 0.4151]], "relaxed_in": "r²SCAN+U (U = 1.7 eV on Mn)", "starting_structure": "a calculated one from the Materials Project"}, "values": {"electron_mass_mₑ": 2.2, "electron_masses_by_direction_mₑ": {"along b": 1.1, "at 7° from the normal to the ab plane": 2.6, "at 7° from a": 17}, "electron_density_of_states_mass_mₑ": 2.0, "effective_density_of_conduction_states_at_300_K_per_cm3": 7e+19, "conduction_bottom_at": "zone-boundary point k = (0.5, 0, 0)", "distance_to_the_next_conduction_band_of_its_spin_eV": 0.0, "distance_to_the_conduction_bottom_of_the_other_spin_eV": 0.82, "hole_mass_mₑ": 3.8, "hole_masses_by_direction_mₑ": {"at 5° from c": 2.4, "along b": 2.9, "at 5° from the normal to the bc plane": 31}, "hole_density_of_states_mass_mₑ": 3.4, "effective_density_of_valence_states_at_300_K_per_cm3": 1.6e+20, "valence_top_at": "Γ", "distance_to_the_next_valence_band_of_its_spin_eV": 0.01, "distance_to_the_valence_top_of_the_other_spin_eV": 1.02}, "ground_state": {"method": "r²SCAN+U", "program": "dft", "energy_above_hull_meV_per_atom": 112, "magnetic_order": "ferromagnetic", "kind_of_order_is_decided_in_this_method": false}, "notes_on_the_results": {"notes": ["The gap of these bands, 1.56 eV, is well under HSE06's, 2.68, but HSE06 can overstate the gaps of such compounds, so either may be the nearer.", "The remaining notes are on the crystal's structure and ground state.", "The magnetic order is undecided, since the lowest states are too close to rank with confidence."], "on_the_method": {"known_error": "We have no test on magnets or on bands as narrow as its holes', whose masses depend strongly on the functional and the U, and whose real carriers often hop as small polarons."}}, "run_times": {"this_property": ["r²SCAN+U single point with band energies, 7 runs (32 atoms, 90 k-points, spin-polarised): from 47 s (bands at 2 k-points) to 9.9 min (bands at 320 k-points) on 16 vCPUs (Intel Xeon), summing to 32 min.", "BoltzTraP2, band interpolation and Boltzmann transport (32 atoms, 13 bands, 751 irreducible k-points): 40 s on 4 vCPUs (AMD EPYC).", "Together these used 8.5 vCPU-hours."]}}